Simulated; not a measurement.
{"formula": "BaCa5Te6", "space_group": "C2/m", "property": "point defect", "of": {"defect": "Ba on Ca's site", "site": ["Ca", "4g", 0, 0.3323, 0]}, "method": {"name": "HSE06 supercell at one k-point, with the atoms held where r²SCAN+rVV10 left them after a search in PBEsol, and corrected for its size", "program": "VASP 6.6.1, with our DFT code for the band gap and the permittivities, and pydefect 0.10.1 for the correction"}, "notes": ["Charges from +2 to −2 were calculated, in a supercell of 48 atoms whose images lie 12.1 Å apart. There, at one mean-value k-point, away from Γ, VASP relaxed 18 defect structures with PBEsol, and then, with r²SCAN+rVV10, the best at each charge that the defect held. A relaxation stops, often at its first step in the second functional, once it is predicted to gain under 4 meV more in the first or 8 meV in the second, and that gain is counted. One that runs out of steps may have up to 50 meV left. The size correction (after Kumagai and Oba) uses a static permittivity of 11.7 to 12.0 by axis. Of three sites it is on the one that is lowest at a charge of 0, by 0.14 and 0.16 eV in PBEsol. Its other charges were started only there, and on another site its levels may differ.", "An electron that might trap itself beside it wasn't sought. Only the nearest neighbours are listed, so longer bonds may be left out.", "The remaining notes are on the crystal's structure and ground state.", "The gap in r²SCAN+rVV10 is typically 20 to 30% too narrow, by our tests.", "With spin–orbit coupling a gap in r²SCAN+rVV10 is usually too narrow, so it needn't be nearer the real one than the gap without."], "values": {"host_band_gap_eV": 2.26, "stable_charges": [0], "transition_levels": []}, "structure": {"cell": {"a": 7.926, "b": 13.724, "c": 7.918, "beta": 109.57}, "sites": [["Ba", "2a", 0, 0, 0], ["Ca", "2d", 0, 0.5, 0.5], ["Ca", "4g", 0, 0.3323, 0], ["Ca", "4h", 0, 0.1632, 0.5], ["Te", "4i", 0.2622, 0, 0.7416], ["Te", "8j", 0.2391, 0.3257, 0.7414]], "relaxed_in": "r²SCAN+rVV10", "starting_structure": "a calculated one from the Alexandria database"}, "ground_state": {"method": "r²SCAN+rVV10", "program": "our DFT code", "energy_above_hull_meV_per_atom": 25, "magnetic_order": "none"}, "notes_on_the_results": {"notes": ["VASP then ran HSE06 on one of the defect's structures and on the perfect cell, with the atoms held. Those are the states that were stable in r²SCAN or might become so, and the hybrid hasn't tested any other charge. The valence-band top is the perfect cell's highest level, moved by r²SCAN's step from its k-point to the true top, and the gap of 2.3 eV is HSE06's by our DFT code. These values leave out spin–orbit coupling, which narrows the ground state's gap by 0.26 eV.", "The defect is neutral at every Fermi level, with no level found in the gap. No positive state was found to be stable in the gap. No negative state was found to be stable in the gap.", "Counting from the valence-band top, the study from r²SCAN+rVV10's energies, in the same gap, has no level in the gap.", "At a charge of 0, it has 6 Te at 3.39 Å, where Ca had 6 Te at 3.22 Å."], "on_the_method": {"known_error": "This sort of defect wasn't checked systematically, but donors' levels deeper than 0.1 eV were 0.3 eV from measured ones on average, and anion vacancies' 0.5 eV."}}, "run_times": {"this_property": ["Our DFT code, r²SCAN single point, 2 runs (12 atoms): 14 s (3×3×3 k-mesh) and 36 s (96 k-points) on 4 vCPUs (AMD EPYC).", "Our DFT code, r²SCAN single point with band energies, 2 runs (12 atoms, 3×3×3 k-mesh): 14 s (bands at 52 k-points) and 16 s (bands at 80 k-points) on 16 vCPUs (AMD EPYC).", "Our DFT code, r²SCAN single point with band energies (12 atoms, 3×3×3 k-mesh, bands at 26 k-points): 26 s on 4 vCPUs (AMD EPYC).", "Our DFT code, HSE06 single point with band energies, 2 runs (12 atoms, 3×3×3 k-mesh): 2.3 min (bands at 1 k-point) and 3.0 min (bands at 3 k-points) on 16 vCPUs (Intel Xeon).", "Our DFT code, r²SCAN single point with band energies (12 atoms, 60 k-points, bands at 4 k-points): 8 s on 4 vCPUs (AMD EPYC).", "Our DFT code, r²SCAN DFPT Γ-point phonons, permittivity and Born charges with their ground state (12 atoms, 36 k-points, further k-points of its own for the field's response): 2.3 min on 16 vCPUs (Intel Xeon).", "pydefect, finite-size charge corrections, 15 runs: 1 to 3 s each on 4 vCPUs, summing to 25 s.", "Its runs, timed or not, include those on the perfect crystal, and the semilocal search for the defect's structures."]}}